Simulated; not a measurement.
{"formula": "EuPO4", "space_group": "P2_1/c", "property": "relaxed structure and ground state", "method": {"name": "BLYP", "program": "dft", "in_general": "The crystal is relaxed with density functional theory in a plane-wave PAW code, using BLYP, a GGA functional, with spin. DFT starts from a learned potential's guess (PET-MAD or PET-OMat) where that lies near the starting structure, and from the starting structure too where the guess goes far. A few collinear magnetic orders are tried wherever a moment survives, and the relaxation keeps the starting symmetry unless such an order lowers it. All this is at 0 K, for perfectly ordered crystals, without zero-point energy, spin–orbit coupling, a Hubbard U or long-range dispersion forces.", "caveats": ["The ground state's runs didn't search the filling of the open d or f shell, so a state of lower energy, perhaps with a gap, may have been missed."]}, "notes": ["Eu's 4f electrons are in the valence. Functionals often place such levels poorly, and we haven't tested BLYP on them."], "caution": "Some of these results are doubtful; see the notes after them.", "values": {"volume_Å3_per_atom": 12.82, "density_g_per_cm3": 5.33, "formation_energy_eV_per_atom": -2.73, "band_gap_eV": 0.0, "magnetic_order": "ferromagnetic", "net_spin_moment_μB_per_formula_unit": 6.0, "largest_atomic_spin_moment_μB": 6.1}, "structure": {"cell": {"a": 6.526, "b": 7.074, "c": 8.23, "beta": 125.92}, "sites": [["Eu", "4e", 0.1904, 0.1565, 0.2843], ["P", "4e", 0.3062, 0.6602, 0.1966], ["O", "4e", 0.1199, 0.6685, 0.6169], ["O", "4e", 0.1844, 0.5051, 0.2486], ["O", "4e", 0.3405, 0.5983, 0.0324], ["O", "4e", 0.4184, 0.209, 0.1245]], "relaxed_in": "BLYP", "starting_structure": "a measured one from the Crystallography Open Database", "before_relaxation": {"space_group": "P2_1/c", "cell": {"a": 6.349, "b": 6.862, "c": 8.017, "beta": 126.26}, "sites": [["Eu", "4e", 0.1839, 0.156, 0.2815], ["P", "4e", 0.3101, 0.6615, 0.1971], ["O", "4e", 0.1184, 0.665, 0.6167], ["O", "4e", 0.1896, 0.5012, 0.2487], ["O", "4e", 0.3373, 0.6022, 0.0257], ["O", "4e", 0.4085, 0.2135, 0.1204]]}}, "measured": ["Measured at an unlisted temperature: a = 6.349 Å, b = 6.862 Å, c = 8.017 Å and β = 126.26° (Ni et al., American Mineralogist 80, 21, 1995; COD 9001652). The relaxed volume is 9.2% larger. In the measured cell, the relaxed fractional coordinates put every atom within 0.06 Å of its measured place."], "notes_on_the_results": {"notes": ["Relaxed EuPO₄: space group P2_1/c, 24 atoms in the primitive cell, 12.82 Å³ per atom, 5.33 g/cm³", "Neighbours: Eu has 9 O at 2.46 to 2.87 Å [1 more O at 3.35 Å]. P has 4 O (1 at 1.55 and 3 at 1.56 Å). O1 has 1 P at 1.56 Å and 3 Eu (1 at 2.58, 1 at 2.68 and 1 at 2.87 Å). O2 has 1 P at 1.56 Å and 2 Eu at 2.48 and 2.53 Å. O3 has 1 P at 1.56 Å and 2 Eu at 2.46 and 2.53 Å. O4 has 1 P at 1.55 Å and 2 Eu at 2.46 and 2.53 Å. The shortest Eu–P distance is 3.20 Å.", "Formation energy: −2.730 eV per atom, from bcc Eu (space group Im-3m, antiferromagnetic in BLYP), black P (space group Cmce; measured enthalpies start from red P or else from white P, which lies higher) and O₂ molecules.", "A moment of about 6 μB marks Eu as trivalent, or nearly so. The real trivalent ion has no moment in its ground state, since its orbital moment, which is left out here, cancels its spin. Functionals also tend to put its one empty majority-spin 4f level too low, which can make a gap far too narrow.", "Magnetism: ferromagnetic, with a net moment of 6.00 μB per formula unit (μ₀M = 0.909 T). The moments within atomic spheres, whose radii are about 0.4 of each atom's shortest bond and so grow with it, are Eu 6.10, O1 −0.04, O2 −0.05, O3 −0.05, O4 −0.07 μB.", "This is the lowest state found from 13 collinear starts. On the structure relaxed from parallel spins, rougher runs with fewer k-points give the states these energies in meV per Eu, by the share of Eu–Eu pairs that are opposed: parallel, 0; none at 4.12 Å, all at 4.17 Å, none at 4.32 Å and none at 5.98 Å, +16.0; none at 4.12 Å, half at 4.17 Å, half at 4.32 Å and none at 5.98 Å, +16.1; none at 4.12 Å, half at 4.17 Å, half at 4.32 Å and all at 5.98 Å, +17.3; all at 4.12 Å, none at 4.17 Å, none at 4.32 Å and all at 5.98 Å, +22. With each relaxed and with the full k-points, the best other state lies 13.9 meV per Eu higher. The list leaves out further states, from +22 up.", "Band gap (BLYP): none, so it is a metal. The density of states at the Fermi level, averaged over about 0.1 eV, is 1.22 per eV per atom. Its spin polarisation is 100%, in favour of the majority spin. It is a half-metal: the minority spin has a gap of 4.11 eV, with the Fermi level 0.36 eV above the gap's lower edge."], "on_the_method": {"caveats": ["A moment of about 6 μB marks Eu as trivalent, or nearly so. The real trivalent ion has no moment in its ground state, since its orbital moment, which is left out here, cancels its spin. Functionals also tend to put its one empty majority-spin 4f level too low, which can make a gap far too narrow."]}}, "run_times": {"this_calculation": ["The learned potential PET-OMat, first guess at the structure, which DFT may not use (24 atoms): 8 s on 4 vCPUs (AMD EPYC).", "BLYP single point, 4 runs (24 atoms, spin-polarised): from 17 s (36 k-points) to 30 s (60 k-points, light settings) on 4 vCPUs (AMD EPYC), summing to 89 s.", "BLYP single point, 17 runs (spin-polarised): from 7 s (24 atoms, 60 k-points, light settings) to 65 s (24 atoms, 300 k-points) on 16 vCPUs, summing to 6.3 min.", "BLYP relaxation, 2 runs (spin-polarised): 42 s (48 atoms, 72 k-points, 5 steps) and 49 s (24 atoms, 150 k-points, 7 steps) on 16 vCPUs (AMD EPYC).", "BLYP single point with band energies, 2 runs (24 atoms, 300 k-points, spin-polarised): 42 s (bands at 224 k-points) and 43 s (bands at 15 k-points) on 16 vCPUs.", "Together these used 2.6 vCPU-hours."]}}